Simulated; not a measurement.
{"formula": "Ti3Ir2Pd", "space_group": "P4/mmm", "property": "magnetic moments under pressure", "method": {"name": "r²SCAN, from cells of slightly less and more volume with the shape and atoms relaxed, at 0 K", "program": "dft", "known_error": "In our tests of r²SCAN on three strongly magnetic metals, the net moment's fall with pressure was within 12% of the measured one in two of them, but three times too small in YFe₂, and in 29 crystals whose d ln m/d ln V was 1 or more, another meta-GGA found no magnetic order in half, and typically differed by a factor of two in the rest."}, "notes": ["The values leave out spin–orbit coupling.", "The remaining notes are on the crystal's structure and ground state.", "r²SCAN can give a metal moments that are too large, or that the real one lacks, and can choose the wrong order."], "structure": {"cell": {"a": 2.912, "c": 10.711}, "sites": [["Ti", "1a", 0, 0, 0], ["Ti", "2g", 0, 0, 0.323], ["Ir", "2h", 0.5, 0.5, 0.1575], ["Pd", "1d", 0.5, 0.5, 0.5]], "relaxed_in": "r²SCAN", "starting_structure": "a calculated one from the Alexandria database"}, "values": {"log_moment_slope_with_log_volume": 1.97, "hydrostatic_bulk_modulus_GPa": 205}, "ground_state": {"method": "r²SCAN", "program": "dft", "energy_above_hull_meV_per_atom": 19, "magnetic_order": "ferromagnetic"}, "notes_on_the_results": {"notes": ["With 2% less and more volume (steps of 0.02 in ln V), and the shape and atoms relaxed, in the same magnetic order, the pressure changes by +4.29 and −3.89 GPa, which is a bulk modulus of 205 GPa. Each 1% of volume changes a by 0.35% and c by 0.29%.", "The integral of the spin density's size, which is 0.29 μB per atom, changes by −3.83% when squeezed and by +4.05% when stretched, so d ln m/d ln V is 1.97. The net moment changes by −0.068 and +0.074 μB per formula unit."]}, "run_times": {"this_property": ["r²SCAN relaxation in a fixed cell, 5 runs (6 atoms, 972 k-points, spin-polarised): from 14 s (1 step) to 28 s (4 steps) on 16 vCPUs (AMD EPYC), summing to 94 s."]}}